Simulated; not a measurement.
{"what": "Modifying a surface, as before an etch: added S, on bare NbN(100)", "coverage": "1 S atom in the cell, which is 1.3 per nm², or 1/8 for each (1×1) cell of the unreconstructed face", "series": "The coverage changes, through 1, 2, 4, 6, 8 and 12 in the cell.", "method": "Plane-wave PAW DFT in our DFT code, with a smooth cutoff centred on 570 eV, a shifted 4×4 mesh, a dipole correction, and Gaussian smearing of 0.2 eV, extrapolated to zero. Slabs and gases were relaxed in r²SCAN+rVV10. RPBE and rev-vdW-DF2 are single points on the r²SCAN+rVV10 structures and lattice, and of those only rev-vdW-DF2 has dispersion. The cell keeps the untreated lattice, so a modified layer can be strained. Energies have no zero-point, thermal or spin–orbit terms, and none is a barrier. Each slab's energy had a search for lower electronic states, spin-polarised ones included. Each gas is the lowest of a few shapes, in each functional's own lowest spin, which needn't be the measured ground state.", "starting_surface": "Nb₃₂N₃₂, over 77.5 Å². The slab was cut from the bulk crystal, with 4 atomic layers. The lowest 2 are held at the bulk's places.", "search": "Basin hopping with short anneals, on the learned potentials PET-MAD-XS and PET-MAD-S (1.6), which have no spin, tried 5,221 structures, with the added atoms on the surface, in its bonds and beneath it. The lowest structures with other added elements were also tried here, first on a learned potential. The surface's own atoms could move, but none was added or lost. A structure didn't count if a molecule had come off, if two like added atoms had bonded, if one lay among the held atoms, or if it stood over 6 Å above the starting top. DFT calculated 1 of them and relaxed 1, with PET-MAD-S choosing the optimiser's steps. DFT ranked them without spin, apart from the few that had a search for lower states. The lowest in this cell needn't be the real surface's form, nor one that it can reach.", "known_errors": "This surface's values haven't been checked against measurements. On elemental metals, r²SCAN+rVV10 overbound 14 measured adatoms by a mean 12% of their bonds (0.41 eV), and RPBE erred by 5%. Against nine measured enthalpies of reactions among main-group gases, the bare electronic energies were off by a mean 2% (0.16 eV) in r²SCAN+rVV10, 8% in RPBE, 5% in rev-vdW-DF2 and 2% in HSE06. Against four of tungsten's fluorides, which also lack spin–orbit coupling, r²SCAN+rVV10 overbound by a mean 7% (0.9 eV). Removal energies haven't been checked against measurements, and aren't etch rates. They can jump by several eV between coverages, with how well the hole heals. Of about 1,600 whose remaining atoms another calculation also reached, a fifth were over 10% lower with the rest in its lowest known form. RPBE's removal energies can be far below the others'. In one test each on Si, TiN and HfO₂, relaxing the slabs in RPBE at its own volume raised them by 1, 5 and 19% (up to 0.65 eV), which closed under a fifth of that difference. A second search, twice as hard and from another seed, ended over 0.05 eV a cell above or below the first in 3 of 78 plain overlayers, and in 33 of 76 rebuilt layers. Those 33 differed by a median 3% of the mean reaction energy (0.04 eV), and four by over 10%. On the same structures and one k-point, VASP differed from our DFT code by a mean 0.7% in both 173 reaction energies (0.01 eV) and 100 removal energies (0.03 eV). Lower structures can still have been missed. A rebuilt layer's shift of levels depends on the structure that its search ended in, which all the methods share. In 76 such layers a second search moved it by a mean 22% (0.24 eV) in r²SCAN+rVV10, and by up to 2 eV, with a change of sign. It moved 78 plain overlayers' shifts by a mean 4%, and seven of those by 0.05 to 0.5 eV.", "lowest_structure_in_r²SCAN+rVV10": "Back bonds broken in the cell: 1. Added atoms that lie beneath a neighbour: 0.", "reaction_energies_eV (negative is downhill)": [{"reaction": "1/2 S₂(g) → S(surface)", "mean_from_the_starting_surface": {"r²SCAN+rVV10": -1.95, "RPBE": -1.49, "rev-vdW-DF2": -1.72}, "methods_on_its_sign": "they agree"}, {"reaction": "S(g) → S(surface)", "mean_from_the_starting_surface": {"r²SCAN+rVV10": -4.37, "RPBE": -3.83, "rev-vdW-DF2": -4.18}, "methods_on_its_sign": "they agree"}, {"reaction": "H₂S(g) → S(surface) + H₂(g)", "mean_from_the_starting_surface": {"r²SCAN+rVV10": -1.13, "RPBE": -0.72, "rev-vdW-DF2": -0.95}, "methods_on_its_sign": "they agree"}], "taking_off_an_atom": {"about": "The energy to take one atom of the surface into the gas, alone or with ligands from within 5 Å. PET-MAD-S ranked up to 12 unlike atoms that have enough within that reach, mostly with only their own and the nearest others, and DFT relaxed what the easiest of those left behind. That had no further search, so each value is an upper bound on its reaction's energy in this cell. A lone atom was taken from a modified site. Bonds and moves are net changes, since a like atom can drop into the hole. Only these products were tried.", "from_this_surface": [{"leaves_as": "NbS(g)", "its_unpaired_electrons_in_r²SCAN+rVV10": 3, "energy_eV": {"r²SCAN+rVV10": 7.54, "RPBE": 6.21, "rev-vdW-DF2": 7.69}, "methods_on_the_sign": "they agree", "bonds_cut": {"Nb–N": 4}, "its_ligands": "It had 1 of its 1 ligand already.", "atoms_tried": 2, "largest_move_of_the_rest_Å": 0.22}], "from_the_starting_surface": [{"leaves_as": "Nb(g)", "its_unpaired_electrons_in_r²SCAN+rVV10": 5, "energy_eV": {"r²SCAN+rVV10": 8.64, "RPBE": 7.92, "rev-vdW-DF2": 9.38}, "methods_on_the_sign": "they agree", "bonds_cut": {"Nb–N": 5}, "atoms_tried": 1, "largest_move_of_the_rest_Å": 0.2}]}, "the_modified_layer": {"about": "All in r²SCAN+rVV10, as means over each group. For the surface's own atoms, two numbers are the values before and after the modification. Bonds are judged by distance. A back bond joins two of the starting surface's atoms, other than H and terminal groups, and counts as broken once it's 25% longer or another atom has gone into it. ICOHP (more negative for a stronger covalent bond, and not a bond energy) and the bond order ICOBI come from our DFT code's own, still provisional projection, and compare only between bonds of the same elements. Bader's charges are left out where their basins are in doubt. Löwdin's depend on the projection, and show only trends.", "added_atoms": [{"atoms": "1 S, bonded to 1 Nb", "height_over_those_Å": 2.17, "Bader_charge_e": -0.78, "Löwdin_charge_e": -0.34, "S–Nb": {"length_Å": 2.172, "ICOHP_eV": -7.95, "ICOBI": 2.01}}], "lowest_and_highest_added_atom_over_the_starting_top_Å": [2.54, 2.54], "mean_distance_to_the_nearest_like_added_atom_Å": {"S": 8.81}, "the_surface's_atoms": [{"atoms": "1 Nb, bonded to 1 S of the added atoms", "rise_Å": 0.67, "Bader_charge_e": [1.81, 2.12], "change_of_Löwdin_charge_e": 0.1, "back_bonds_an_atom": {"before": 5.0, "kept": 4.0, "broken": 1.0}, "kept_back_bonds": {"to": "N", "length_Å": [2.222, 2.213], "ICOHP_eV": [-3.57, -3.6], "ICOBI": [0.533, 0.531]}}], "broken_back_bonds_in_the_cell": 1}, "levels_eV": {"work_function_before_and_after": {"r²SCAN+rVV10": [3.18, 4.18], "RPBE": [3.0, 4.01], "rev-vdW-DF2": [3.56, 4.43]}, "its_change": {"r²SCAN+rVV10": 1.0, "RPBE": 1.01, "rev-vdW-DF2": 0.87}}, "other_structures": {"others_that_r²SCAN+rVV10_relaxed_to_within_0.01_to_0.2_eV_a_cell": 0}, "structure": {"about": "Relaxed in r²SCAN+rVV10, in Cartesian Å, and without its 32 deepest atoms.", "cell": [[8.805, 0.0, 0.0], [0.0, 8.805, 0.0], [0.0, 0.0, 26.0]], "added": ["S 2.17 2.24 11.30"], "others": ["Nb 2.19 2.20 9.13", "N 4.38 6.60 8.77", "N 6.62 4.42 8.76", "N 6.61 0.02 8.76", "N 8.79 6.60 8.75", "N 2.20 0.05 8.69", "N 4.36 2.21 8.68", "N 0.03 2.19 8.65", "N 2.22 4.38 8.63", "Nb 6.58 6.62 8.46", "Nb 4.43 8.77 8.45", "Nb 0.01 8.79 8.45", "Nb 4.43 4.40 8.45", "Nb 6.58 2.23 8.45", "Nb 2.18 6.65 8.45", "Nb 0.02 4.37 8.44", "Nb 2.08 8.73 6.49", "Nb 4.47 2.32 6.48", "Nb 6.46 4.30 6.48", "Nb 4.50 6.72 6.47", "Nb 6.48 8.70 6.47", "Nb 0.10 6.74 6.47", "N 2.27 2.13 6.46", "Nb 0.11 2.35 6.46", "Nb 2.05 4.29 6.45", "N 6.71 6.49 6.41", "N 8.68 0.14 6.40", "N 4.26 4.53 6.40", "N 4.28 0.12 6.39", "N 6.69 2.09 6.39", "N 2.31 6.51 6.39", "N 8.66 4.54 6.38"]}, "run_times": ["r²SCAN+rVV10 relaxation of the starting surface in our DFT code, with other functionals' single points (64 atoms): 2,398 s on 16 vCPUs (Intel Xeon).", "r²SCAN+rVV10 relaxations of a gas in our DFT code, with other functionals' single points, 6 runs (1 to 3 atoms): 29 to 966 s each on 8 vCPUs (AMD EPYC, AMD EPYC 9755).", "relaxations with the treatment undone, on the learned potential PET-MAD-S (1.6): 27 s on 32 vCPUs (AMD EPYC 9755).", "r²SCAN+rVV10 relaxations of the surfaces that products leave behind, in our DFT code, with other functionals' single points, 2 runs (63 atoms): 1,122 to 1,154 s each on 32 vCPUs (AMD EPYC 9755, Intel Xeon 6975P-C).", "basin hopping on the learned potentials PET-MAD-XS and PET-MAD-S (1.6), 2 runs (65 atoms): 458 to 765 s each on 16 vCPUs (AMD EPYC, Intel Xeon).", "r²SCAN+rVV10 relaxations of a coverage's candidates in our DFT code, with other functionals' single points (65 atoms): 1,388 s on 32 vCPUs (AMD EPYC 9755).", "relaxations with a learned potential, and not DFT (65 atoms): 1 s on one shared H100.", "a look for atoms to remove, on the learned potential PET-MAD-S (1.6): 30 s on 32 vCPUs (AMD EPYC 9755)."]}